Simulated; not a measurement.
{"formula": "LaScPt2Zn2", "space_group": "P-3m1", "property": "optical response and colour of a metal", "method": {"name": "r²SCAN", "program": "dft", "known_error": "In our tests on 21 metals, its reflectance near 633 nm missed the measured one by 4 percentage points in the median, but by 19 to 28 in copper, TiN and AuAl₂, and in an earlier test by 38 in VN."}, "notes": ["The spectrum is that of independent particles, without local fields or spin–orbit coupling. The free electrons' damping isn't calculated, but taken as 0.1 eV. The transitions between bands are smeared by 0.1 eV, and their lifetimes, which would smooth peaks and dips, are left out.", "A reflectance is a flat surface's at normal incidence, and the colour is that of its mirror reflection in daylight. They and ε are means over polarisations. The film is free-standing and has that mean ε, and the sunlight is AM1.5G. The sphere is far smaller than the wavelength, and a value for a range is a mean over photon energy. The dip is the lowest clear local minimum from 390 to 750 nm, and its place is only rough.", "r²SCAN misplaces the f levels of La, so the transitions from or to them are unreliable.", "The lowest plasmon is taken as the first energy at which ε₁ rises through zero with an ε₂ under 2, or under 5 if that zero is sharp. The strongest peak of energy loss can lie far higher. Over 8 eV ε₁ often grazes zero, so the plasmon can be many eV wide, and another zero could have counted. Its energy hasn't been tested against measurement."], "values": {"unscreened_plasma_energy_of_free_electrons_eV": 4.36, "least_unscreened_plasma_energy_over_polarisations_eV": 3.97, "polarisation_of_plasmon_and_onset": "across c", "lowest_plasmon_eV": 12.05, "interband_onset_eV": null, "reflectance_percent": {"450 nm": 43, "550 nm": 53, "633 nm": 59, "650 nm": 59}, "permittivity_at_633_nm": {"ε1": -6.4, "ε2": 13}, "dip_in_reflectance": {"wavelength_nm": 490, "reflectance_percent": 39}, "interband_ε2": {"0.5 eV": 67, "0.75 eV": 53, "1 eV": 33, "1.25 eV": 22, "1.5 eV": 21, "2 eV": 12, "3 eV": 14, "5 eV": 6.0}, "plasmonic_quality_−ε1/ε2_at_633_nm": 0.49, "colour_CIELAB": {"L*": 77, "a*": 6, "b*": 10, "C*": 11}, "sunlight_absorbed_by_an_opaque_piece_percent": 39, "daylight_through_a_10_nm_film_percent": 40, "width_of_hyperbolic_range_eV": 0.0, "absorption_of_a_small_sphere_in_water_um2_per_um3": {"400 to 700 nm": 20, "700 to 1350 nm": 5.7}, "mean_interband_ε2_from_800_to_2500_nm": 37}, "structure": {"cell": {"a": 4.422, "c": 6.974}, "sites": [["La", "1a", 0, 0, 0], ["Sc", "1b", 0, 0, 0.5], ["Pt", "2d", "1/3", "2/3", 0.2939], ["Zn", "2d", "1/3", "2/3", 0.6948]], "relaxed_in": "r²SCAN", "starting_structure": "a calculated one from the Alexandria database"}, "ground_state": {"method": "r²SCAN", "program": "dft", "energy_above_hull_meV_per_atom": 35, "magnetic_order": "none"}, "notes_on_the_results": {"notes": ["The free electrons' plasma energy is 4.36 eV (4.5 across c and 4.0 along c). The plasmon is given for light polarised across c, where the crystal conducts best. That polarisation's ε₁ first rises through zero at 2.49 eV, but with an ε₂ of 7.3 that is too damped to count as a plasmon. The lowest zero that is sharp, or has little loss, is the plasmon at 12.05 eV.", "Up to 8 eV, the mean ε₂ of the transitions between bands has a local peak of 14 at 3.0 eV. For light polarised across c, the ε₂ of the transitions between bands is already over 1 at 0.3 eV, the lowest energy that is looked at, so no onset is given. A clear window, in which it stays under 1 just above the plasmon, is looked for only where the plasmon lies under 5 eV.", "At 633 nm, by axis, ε is −10 + 14i across c and 0.88 + 12i along c. Depending on the polarisation, it reflects 66% across c and 44% along c, a contrast of 21 points by the unrounded values.", "Between 0.5 and 5 eV, a small sphere of it in water absorbs with its most prominent peak at 2.36 eV, where its cross-section for each volume is 30 μm² per μm³ and ε is −3.0 + 6.4i for the polarisation that absorbs most. By 5 eV that cross-section has risen further, to 80. The sphere's plasmon needs ε₁ near −3.5 and a small ε₂.", "From 1.90 eV to 2.48 eV, ε₁ is negative for one polarisation and positive for another, and that is the widest of several such stretches. But to count as hyperbolic it has to be larger in size than ε₂ in both, and no such range is 0.05 eV wide. Within that stretch it comes nearest at 2.35 eV, where ε is −3.3 + 6.5i across c and 6.3 + 12i along c."]}, "run_times": {"this_property": ["r²SCAN single point with independent-particle optics (6 atoms, 700 k-points, 104 bands, k·p interpolation between the k-points): 60 s on 4 vCPUs (AMD EPYC)."]}}